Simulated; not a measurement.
{"formula": "Ba3W2O9", "space_group": "R-3c", "property": "point defect", "of": {"defect": "Y on Ba's site"}, "method": {"name": "r²SCAN supercell at one k-point, searched from several starting structures in PBEsol, relaxed in VASP, given its energies by single points in our DFT code, corrected for its size, and set against HSE06's band edges", "program": "VASP 6.6.1 for the supercells' structures, with our DFT code for their energies, our DFT code for the band edges and the permittivity, and pydefect 0.10.1 for the correction", "known_error": "Twenty donors' levels were 0.15 eV from measured ones on average, but the seven deeper than 0.1 eV were 0.4 off and the worst 1.4; formation energies were 0.5 eV off for Schottky and Frenkel pairs, nearly all in halides, and a like calculation of neutral oxygen vacancies was 0.8 eV off. All those tests but the oxygen vacancies' had VASP's energies for the supercells, and not our DFT code's. The cells weren't relaxed again in our DFT code, which would usually change the energies only slightly. A capture's relaxation and emission peak are more sensitive to that."}, "notes": ["Charges from +1 to −1 were calculated, in a supercell of 56 atoms whose images lie 10.2 Å apart. There, at one mean-value k-point, away from Γ, VASP relaxed ten defect structures with PBEsol, and then, with r²SCAN, the best at each charge that the defect held. A relaxation stops, often at its first step in the second functional, once it is predicted to gain under 4 meV more in the first or 8 meV in the second, and that gain is counted. One that runs out of steps may have up to 50 meV left. The size correction (after Kumagai and Oba) uses a static permittivity of 17.2 to 18.2 by axis.", "The remaining notes are on the crystal's structure and ground state.", "In a wide-gap oxide of Ti, V, Nb, Ta, Mo or W, the gap in r²SCAN is typically 0 to 15% below the measured edge of absorption, by our tests."], "values": {"host_band_gap_eV": 5.01, "stable_charges": [1, -1], "further_charges_may_be_stable": true, "transition_levels": [{"charges": "+1/-1", "above_valence_band_eV": 4.04, "below_conduction_band_eV": 0.97}], "formation_energy_with_fermi_level_at_valence_band_top_eV": {"+1": -0.84, "0": 3.28, "-1": 7.24}, "formation_energy_with_fermi_level_in_mid_gap_eV": 1.67, "growth_for_these_energies": {"favours_the_defect": "most", "chemical_potentials_from_elements_at_0_K_eV": {"Y": -4.56, "Ba": -2.73}, "in_equilibrium_with": ["elemental W", "solid BaWO₄ from the Materials Project", "solid Ba₆Y₂W₃O₁₈ (structure by analogy)"]}, "capture_of_a_carrier": {"charge_before": -1, "captures": "hole", "zero_phonon_line_eV": 3.95, "relaxation_energy_eV": null, "mean_phonon_energy_meV": null, "huang_rhys_factor": null, "classical_barrier_to_nonradiative_capture_eV": null, "emission_peak_if_radiative_eV": null, "emission_width_at_300_K_eV": null}}, "structure": {"cell": {"a": 10.158, "c": 13.996}, "sites": [["Ba", "18e", 0.3291, 0, 0.25], ["W", "12c", 0, 0, 0.145], ["O", "18e", 0.8549, 0, 0.25], ["O", "36f", -0.0014, 0.1604, 0.0897]], "relaxed_in": "r²SCAN", "starting_structure": "a measured one from the Crystallography Open Database"}, "ground_state": {"method": "r²SCAN", "program": "our DFT code", "energy_above_hull_meV_per_atom": 0, "magnetic_order": "none"}, "notes_on_the_results": {"notes": ["Aligned by the mean electrostatic potential, HSE06's valence-band top lies 0.76 eV below r²SCAN's, and its conduction-band bottom 0.43 eV above r²SCAN's, whose gap is 3.82 eV with the supercell's settings. These values leave out spin–orbit coupling, which narrows the ground state's gap by 0.05 eV. Unless it is said below, a deep level stays put while those edges move, so its depth changes by that edge's shift.", "The formation energies and levels are from single points in our DFT code with r²SCAN, at the same k-point, on the structures that VASP relaxed: the perfect cell's and the defect's at charges of +1, 0 and −1. The elements' energies are our DFT code's too, as the chemical potentials are. The structures, the spins, the orbitals that decide which states count and the relaxation that follows a capture are VASP's. So are r²SCAN's own gap and band edges above, and the energy by which the perfect crystal traps a carrier, which therefore compares only roughly with the energies here.", "The level (+1/−1) takes more than one electron at once, but there the charge 0 lies 0.09 eV higher, so near that a negative U isn't shown.", "At a charge of +1, it has 7 O at 2.33 to 3.19 Å, where Ba had 12 O at 2.82 to 3.03 Å (of which 5 O are now 3.25 to 3.64 Å away), and lies 0.5 Å off the site. At a charge of −1, it has 7 O at 2.23 to 3.15 Å, where Ba had 12 O at 2.82 to 3.03 Å (of which 5 O are now 3.20 to 3.75 Å away), and lies 0.7 Å off the site.", "At a charge of −1 the defect can capture a hole from the valence-band top, which frees 3.95 eV. The energy that the atoms then give to phonons is too sensitive to the small forces that were left on the initial structure, so it isn't given, and nor is what follows from it. Any error in HSE06's gap passes into these energies. This capture is at the level (0/−1), 3.95 eV above the valence-band top and 1.06 eV below the conduction-band bottom. That isn't among the levels above, since the state at a charge of 0 misses being stable by 0.09 eV where it comes nearest. In that state, with one unpaired electron and 66% of the atoms' spin on two W, it has 7 O at 2.25 to 3.06 Å, where Ba had 12 O at 2.82 to 3.03 Å (of which 5 O are now 3.35 to 3.76 Å away), and lies 0.7 Å off the site. The hole is taken from its band's edge, though by this method it first traps itself in this crystal, by 0.82 eV, which would lower the zero-phonon line by as much.", "O₂ is taken as no richer than at 1000 K and 1 bar, and all else is at 0 K. With the Fermi level less than 0.84 eV above the valence-band top its energy is below zero, so it would form until it had pushed the Fermi level back.", "This Y has its usual valence at a charge of +1, so at −1 the last electrons may be trapped on the host's atoms beside it. Places off the site weren't searched at a charge of +1, and so small an ion may lie lower at one. Only the nearest neighbours are listed, so longer bonds may be left out. Where Y has a partly filled d shell, its levels are less sure, since r²SCAN misplaces such a shell. In such a compound of W, HSE06's gap may be too wide as well as too narrow, and the levels' depths err with it. The edges' error also passes into the formation energies of charged states, and of those with a shallow or localised carrier."]}, "run_times": {"this_property": ["Our DFT code, HSE06 single point with band energies (28 atoms, 3×3×3 k-mesh, bands at 2 k-points): 1.7 min on 16 vCPUs (AMD EPYC).", "Our DFT code, r²SCAN single point with band energies (28 atoms, 54 k-points, bands at 4 k-points): 16 s on 4 vCPUs (AMD EPYC).", "Our DFT code, r²SCAN DFPT Γ-point phonons, permittivity and Born charges with their ground state (28 atoms, 3×3×3 k-mesh, further k-points of its own for the field's response): 56 s on 16 vCPUs (AMD EPYC).", "pydefect, finite-size charge corrections, 10 runs: 2 s each on 4 vCPUs (AMD EPYC), summing to 20 s.", "Our DFT code, r²SCAN single point, 4 runs (56 atoms, 1 k-point): from 12 s to 44 s (spin-polarised) on 4 vCPUs (Intel Xeon), summing to 97 s.", "Its runs, timed or not, include those on the perfect crystal, and any on an element, but not those behind its hull of competing phases."]}}